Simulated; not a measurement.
{"formula": "Na2Mg(CO3)2", "space_group": "R-3", "property": "the elastic constants, and the bulk, shear and Young's moduli", "method": {"name": "small strains, starting from the crystal as relaxed in r²SCAN+D4", "program": "our DFT code", "run_in": "r²SCAN+D4", "as_run": ["Our DFT code strained the relaxed crystal, in r²SCAN+D4."], "by_quantity": ["bulk modulus: r²SCAN+D4, Hill's mean"], "in_general": "The cell is strained slightly along each independent direction, its atoms are relaxed, and the elastic constants are read from the stresses, in the ground state's own method and magnetic order. The moduli are Hill's means for a dense polycrystal at 0 K. They say how a perfect crystal gives at first, and nothing of when it yields or breaks. Our DFT code, VASP or ABINIT gives the forces and stresses, and our own scripts fit the constants to them. Outside our DFT code they also relax the atoms, and they correct VASP's stress for its cutoff."}, "notes": ["Our DFT code strained the relaxed crystal, in r²SCAN+D4."], "structure": {"cell": {"a": 4.924, "c": 16.195}, "sites": [["Na", "6c", 0, 0, 0.1969], ["Mg", "3a", 0, 0, 0], ["C", "6c", 0, 0, 0.4096], ["O", "18f", 0.0434, 0.4497, 0.2557]], "relaxed_in": "r²SCAN+D4", "starting_structure": "a measured one from the Crystallography Open Database"}, "values": {"bulk_modulus_in_GPa": 78, "shear_modulus_in_GPa": 43, "Young's_modulus_in_GPa": 109}, "notes_on_the_results": {"notes": ["Elastic constants in GPa (atoms relaxed under strains of about 1%, x along a and y in the plane of a and b): C₁₁ = 189, C₁₂ = 49.4, C₁₃ = 35.4, C₃₃ = 111, C₄₄ = 26.8, C₁₄ = −13.3, C₁₅ = 6.0.", "A polycrystal, by Hill's mean: bulk modulus 78.1 GPa, shear modulus 43.0 GPa, Young's modulus 109 GPa, Poisson's ratio 0.27.", "A scan of these strained cells with the program dftd4 found no sharp step in D4."]}, "run_times": {"this_calculation": ["Our DFT code, r²SCAN+D4 relaxation in a fixed cell for the elastic constants, 5 runs (11 atoms, 196 k-points): from 6 s (4 steps) to 13 s (6 steps) on 16 vCPUs (AMD EPYC), summing to 46 s.", "dftd4, D4 dispersion coefficients under strain (11 atoms): 1 s on 4 vCPUs (AMD EPYC).", "Together these used 12 vCPU-minutes."]}}